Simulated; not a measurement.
{"material": "amorphous SiO₂/largely crystalline HfO₂ with an oxide layer of 75% Li and 25% Pr", "family": "dipole layers between amorphous silica and largely crystalline hafnia", "design": {"dopant": "Pr", "codopant": "Li", "share": 75}, "added_cations_1e14_per_cm2": {"Li": 5.44, "Pr": 1.81}, "method": "Learned potentials made this structure. NEP89 quenched the two films, and PET-MAD relaxed them, and then, with every mass set to 25 u, melted the middle of the stack at 5000 K, held it at 3200 K for 4.5 ps, cooled it to 1400 K in 9 ps and then to 100 K, and relaxed it. r²SCAN in our DFT code at 500 eV (PAW, Γ point, dipole correction) then relaxed it for up to 12 steps, towards 0.12 eV/Å. Atoms tagged 0 stayed where the potentials put them, and those tagged 2 moved as one body. The undoped stacks' and crystalline oxides' values were calculated beforehand in our DFT code, with the same PAW files. A threshold shift is the vacuum step of a blank, which is the same stack with a layer of HfO₂, less this stack's. The learned potential is poor for open 4f shells, so it melted La in place of Pr, and only the DFT relaxation tells the two apart. There Pr is trivalent, with its 4f electrons held in the core, so their levels are left out of the gap.", "check_against_measurements": "This method missed its check: for six elements, differences between mean shifts were 0.32 V off, where 0.25 was allowed and predicting no change gives 0.44. That supports a large change's direction, and not its size. The other quantities are unchecked. No measured shift was compared for Li. No measured shift was compared for Pr.", "limits": "There is no silicon channel, gate metal or fixed charge, and the layer was put at the interface by hand. The potentials have no explicit long-range electrostatics. PET-MAD's energies favour large dipoles more than r²SCAN's do, so it probably exaggerates differences between layers. The slab's free faces can set its gap. The melt's height is fixed by an assumed volume for each oxide, which the added thickness mostly repeats.", "note": "This is one small glass. Its step scatters from glass to glass by 0.6 to 1.2 V, depending on the layer, so only the mean of many is a prediction. A state's shares are as our DFT code divides it among the atoms, and another division would give other shares.", "caution": "Some of these results are doubtful; see the notes after them.", "zero_of_the_shifts": "The blank only adds HfO₂ to HfO₂, which should shift nothing, yet its vacuum step lies 0.26 ± 0.05 V from that of the stack with no layer, for an unknown cause. So the zero of these shifts is unsure by about that much, and those from the blank were mostly more negative than the measured ones.", "threshold_shift_of_all_cells_V": {"mean": -0.906, "standard_error": 0.068, "cells": 128, "mean_from_the_stack_with_no_layer": -0.641}, "r2SCAN": {"vacuum_step_hafnia_less_silica_eV": 0.405, "slab_gap_eV": 3.778, "highest_filled_state_shares": {"O": 0.95, "Si": 0.0, "Hf": 0.05, "Li": 0.0, "Pr": 0.0}, "lowest_empty_state_shares": {"O": 0.63, "Si": 0.29, "Hf": 0.06, "Li": 0.02, "Pr": 0.01}, "threshold_shift_V": -2.227, "largest_force_left_eV_per_angstrom": 0.888, "dopants": {"Li": {"effective_coordination_number": 3.32, "oxygen_bond_angstrom": 1.997, "share_of_its_oxygens_on_Si": 0.56, "share_of_its_oxygens_on_Hf": 0.5}, "Pr": {"effective_coordination_number": 5.53, "oxygen_bond_angstrom": 2.402, "share_of_its_oxygens_on_Si": 0.6, "share_of_its_oxygens_on_Hf": 0.7}}, "Si_O_Si_bridges": 43, "oxygens_on_one_Si": 11, "O_O_bonds": 0}, "structure_from_the_learned_potentials": {"cell_angstrom": [10.5, 10.5, 28.0], "elements": "O O Si O O O O O O Si Si Si Si O O Si O Si O O O Si Si O O Si O O Si O O O O Si O Si Si O O Si O O O O O O O O Si O O O Si O O O O Si Si Si Si O Si Si O O O O O Si O O Hf O O Hf O Hf Hf O O O Hf Hf O O Hf O Hf O Hf O O O Hf O Hf O O O O O Hf O O O O O O O O O O O O O O O O Hf O O Hf Hf O O O Hf O O Hf Hf O O O Hf O O Hf Hf O Hf Hf Hf Li Li O Li O Li Pr Pr Li Li O O O O", "tags": "11001001010010001110111011101010100111100110100101100101011000010011101021212121212121112222221211111221222211121111211111121122221122221221212211111111111111", "positions_angstrom": [[3.204, 1.557, 15.383], [4.573, 8.811, 9.889], [0.344, 5.976, 6.219], [9.718, 9.804, 5.408], [2.812, 2.176, 9.144], [4.152, 6.838, 7.906], [7.251, 0.693, 5.292], [8.277, 4.608, 11.515], [0.529, 8.757, 7.527], [5.234, 2.107, 11.536], [0.458, 9.596, 8.899], [3.5, 6.407, 6.479], [1.744, 4.945, 10.392], [6.832, 5.11, 6.769], [0.654, 3.058, 7.951], [5.507, 4.121, 6.638], [6.904, 10.127, 9.808], [9.475, 8.686, 11.268], [8.081, 5.788, 9.163], [6.113, 8.684, 7.912], [0.79, 1.308, 10.766], [3.922, 3.433, 9.226], [7.697, 5.968, 10.806], [4.323, 5.068, 6.022], [8.485, 7.381, 11.278], [1.658, 7.823, 10.958], [0.383, 8.181, 11.92], [5.189, 3.599, 8.146], [1.066, 2.202, 9.33], [5.562, 2.706, 5.766], [2.186, 5.008, 11.942], [8.28, 10.356, 7.496], [4.716, 3.305, 10.622], [6.818, 10.139, 8.179], [4.544, 0.043, 5.376], [10.357, 1.013, 12.067], [1.86, 5.176, 13.546], [4.828, 0.714, 10.764], [9.679, 8.876, 9.633], [5.759, 1.071, 5.929], [3.595, 9.379, 7.526], [5.813, 9.245, 12.259], [3.026, 4.775, 9.38], [9.48, 6.137, 7.149], [0.871, 0.74, 13.277], [8.721, 3.647, 7.5], [3.735, 7.748, 5.517], [1.727, 9.082, 9.849], [0.486, 8.895, 5.892], [9.371, 2.284, 12.286], [6.165, 6.165, 11.121], [1.92, 6.02, 6.697], [4.563, 8.34, 8.33], [7.796, 3.572, 13.918], [1.916, 9.595, 5.448], [1.138, 6.472, 10.072], [0.292, 7.362, 5.323], [5.611, 9.766, 10.771], [6.814, 4.225, 15.036], [8.717, 0.44, 6.024], [3.476, 9.358, 5.898], [0.119, 4.393, 5.741], [10.071, 3.192, 6.735], [8.074, 3.222, 12.366], [9.642, 1.796, 6.022], [0.574, 0.648, 8.523], [2.976, 7.645, 11.782], [9.312, 10.192, 11.852], [1.648, 3.674, 14.171], [8.234, 5.179, 7.636], [6.81, 2.313, 11.818], [5.866, 0.78, 7.525], [6.644, 5.838, 21.181], [8.301, 6.488, 17.169], [4.895, 6.951, 20.89], [6.57, 7.188, 16.174], [6.642, 4.465, 22.653], [4.852, 4.783, 18.495], [1.396, 3.174, 22.281], [6.614, 8.295, 18.147], [3.146, 4.465, 22.652], [4.941, 0.286, 16.996], [8.395, 8.424, 22.277], [3.595, 3.142, 14.298], [1.397, 9.68, 20.694], [3.286, 8.538, 17.873], [8.506, 4.508, 18.217], [1.539, 0.542, 16.995], [3.143, 5.838, 21.179], [3.144, 9.715, 22.653], [10.145, 0.591, 21.177], [10.144, 4.468, 22.654], [3.145, 2.024, 22.708], [6.645, 7.274, 22.706], [3.308, 1.644, 17.43], [1.396, 4.429, 20.697], [1.186, 9.816, 18.582], [9.935, 5.919, 19.106], [4.866, 7.98, 15.177], [7.349, 3.97, 16.555], [5.056, 2.864, 17.86], [8.393, 4.429, 20.698], [8.395, 3.174, 22.281], [10.2, 8.539, 18.243], [10.145, 2.026, 22.705], [3.144, 7.274, 22.704], [4.895, 1.703, 20.891], [10.145, 7.277, 22.705], [6.659, 5.804, 14.68], [4.843, 6.109, 16.983], [7.296, 8.74, 15.272], [8.393, 9.679, 20.693], [5.382, 3.492, 15.03], [10.314, 3.981, 17.432], [8.272, 2.564, 18.444], [10.383, 0.613, 19.109], [8.394, 6.954, 20.89], [1.708, 6.066, 16.805], [6.685, 5.461, 19.06], [6.752, 1.756, 17.505], [2.517, 3.388, 17.902], [6.469, 0.46, 19.049], [1.382, 10.404, 15.024], [6.644, 0.588, 21.18], [10.267, 9.519, 15.24], [3.176, 5.695, 19.118], [10.144, 9.717, 22.647], [1.396, 8.424, 22.277], [4.894, 9.676, 20.696], [1.396, 1.706, 20.89], [8.587, 7.662, 18.737], [1.349, 4.941, 18.374], [4.896, 4.427, 20.695], [6.645, 2.024, 22.707], [6.645, 9.715, 22.652], [4.895, 8.422, 22.279], [3.182, 0.396, 19.056], [8.394, 1.705, 20.889], [3.144, 0.589, 21.181], [3.198, 7.339, 16.289], [1.394, 6.954, 20.888], [5.025, 9.536, 18.58], [10.144, 5.84, 21.181], [4.896, 3.173, 22.279], [9.838, 6.972, 8.976], [0.399, 7.855, 14.434], [7.342, 0.925, 15.846], [10.084, 2.065, 18.003], [0.802, 3.675, 10.207], [8.613, 9.978, 15.65], [4.868, 6.94, 12.829], [5.728, 10.259, 14.696], [3.068, 0.251, 9.818], [0.434, 4.928, 15.611], [3.422, 5.415, 14.124], [0.721, 6.113, 14.07], [4.384, 2.021, 12.892], [2.329, 8.673, 15.028]]}, "structure_after_r2SCAN": {"cell_angstrom": [10.5, 10.5, 28.0], "elements": "O O Si O O O O O O Si Si Si Si O O Si O Si O O O Si Si O O Si O O Si O O O O Si O Si Si O O Si O O O O O O O O Si O O O Si O O O O Si Si Si Si O Si Si O O O O O Si O O Hf O O Hf O Hf Hf O O O Hf Hf O O Hf O Hf O Hf O O O Hf O Hf O O O O O Hf O O O O O O O O O O O O O O O O Hf O O Hf Hf O O O Hf O O Hf Hf O O O Hf O O Hf Hf O Hf Hf Hf Li Li O Li O Li Pr Pr Li Li O O O O", "tags": "11001001010010001110111011101010100111100110100101100101011000010011101021212121212121112222221211111221222211121111211111121122221122221221212211111111111111", "positions_angstrom": [[3.107, 1.292, 15.202], [4.564, 8.759, 9.884], [0.344, 5.976, 6.219], [9.718, 9.804, 5.408], [2.806, 2.192, 9.121], [4.152, 6.838, 7.906], [7.251, 0.693, 5.292], [8.206, 4.625, 11.474], [0.529, 8.757, 7.527], [5.251, 1.988, 11.423], [0.458, 9.596, 8.899], [3.5, 6.407, 6.479], [1.806, 4.987, 10.436], [6.832, 5.11, 6.769], [0.654, 3.058, 7.951], [5.507, 4.121, 6.638], [6.946, 10.059, 9.804], [9.431, 8.729, 11.256], [8.072, 5.801, 9.149], [6.113, 8.684, 7.912], [0.701, 1.368, 10.737], [3.918, 3.448, 9.233], [7.64, 6.003, 10.789], [4.323, 5.068, 6.022], [8.456, 7.407, 11.246], [1.64, 7.879, 10.978], [0.345, 8.254, 11.893], [5.189, 3.599, 8.146], [1.069, 2.23, 9.334], [5.562, 2.706, 5.766], [2.326, 5.019, 11.978], [8.28, 10.356, 7.496], [4.625, 3.272, 10.68], [6.818, 10.139, 8.179], [4.544, 0.043, 5.376], [10.29, 1.071, 12.046], [1.789, 5.348, 13.545], [4.858, 0.695, 10.497], [9.67, 8.892, 9.62], [5.759, 1.071, 5.929], [3.595, 9.379, 7.526], [5.729, 9.292, 12.231], [3.067, 4.813, 9.392], [9.48, 6.137, 7.149], [0.867, 0.855, 13.218], [8.721, 3.647, 7.5], [3.735, 7.748, 5.517], [1.728, 9.104, 9.833], [0.486, 8.895, 5.892], [9.326, 2.348, 12.318], [6.108, 6.217, 11.062], [1.92, 6.02, 6.697], [4.563, 8.34, 8.33], [7.541, 3.563, 13.837], [1.916, 9.595, 5.448], [1.162, 6.494, 10.129], [0.292, 7.362, 5.323], [5.604, 9.735, 10.714], [6.504, 4.269, 14.873], [8.717, 0.44, 6.024], [3.476, 9.358, 5.898], [0.119, 4.393, 5.741], [10.071, 3.192, 6.735], [7.99, 3.24, 12.311], [9.642, 1.796, 6.022], [0.574, 0.648, 8.523], [2.951, 7.761, 11.8], [9.259, 10.247, 11.821], [1.726, 3.822, 14.2], [8.234, 5.179, 7.636], [6.819, 2.267, 11.648], [5.866, 0.78, 7.525], [6.457, 5.684, 21.018], [8.105, 6.432, 16.997], [4.708, 6.797, 20.727], [6.402, 7.217, 16.058], [6.456, 4.311, 22.49], [4.712, 4.735, 18.311], [1.21, 3.02, 22.118], [6.434, 8.224, 17.995], [2.959, 4.311, 22.489], [4.742, 0.186, 16.876], [8.208, 8.27, 22.114], [3.398, 2.753, 14.04], [1.211, 9.525, 20.531], [3.064, 8.429, 17.758], [8.282, 4.428, 17.991], [1.347, 0.365, 16.83], [2.957, 5.684, 21.016], [2.957, 9.561, 22.49], [9.958, 0.437, 21.014], [9.958, 4.313, 22.491], [2.958, 1.87, 22.545], [6.458, 7.12, 22.543], [3.053, 1.506, 17.308], [1.209, 4.275, 20.534], [1.018, 9.638, 18.437], [9.736, 5.764, 18.937], [4.687, 8.068, 15.099], [6.928, 3.984, 16.406], [4.746, 2.804, 17.667], [8.206, 4.275, 20.535], [8.208, 3.02, 22.118], [10.006, 8.397, 18.105], [9.958, 1.872, 22.542], [2.957, 7.12, 22.54], [4.708, 1.548, 20.728], [9.958, 7.123, 22.542], [6.444, 5.851, 14.501], [4.687, 6.072, 16.825], [7.133, 8.725, 15.107], [8.206, 9.525, 20.53], [4.992, 3.691, 14.664], [10.042, 3.91, 17.167], [8.017, 2.499, 18.242], [10.224, 0.466, 18.935], [8.207, 6.799, 20.726], [1.493, 5.931, 16.646], [6.521, 5.414, 18.906], [6.463, 1.656, 17.402], [2.067, 3.121, 17.727], [6.265, 0.34, 18.907], [1.146, 10.265, 14.904], [6.458, 0.434, 21.017], [9.967, 9.493, 14.979], [2.98, 5.478, 18.929], [9.957, 9.563, 22.484], [1.209, 8.27, 22.114], [4.708, 9.522, 20.533], [1.209, 1.552, 20.727], [8.381, 7.551, 18.614], [1.11, 4.799, 18.196], [4.709, 4.273, 20.532], [6.459, 1.87, 22.544], [6.458, 9.561, 22.489], [4.708, 8.268, 22.116], [2.991, 0.287, 18.909], [8.208, 1.551, 20.726], [2.958, 0.434, 21.018], [2.996, 7.175, 16.054], [1.208, 6.8, 20.725], [4.776, 9.396, 18.427], [9.957, 5.685, 21.018], [4.709, 3.019, 22.116], [9.813, 6.966, 9.028], [0.078, 7.718, 14.452], [7.081, 0.957, 15.702], [9.855, 1.954, 17.862], [0.862, 3.724, 10.205], [8.352, 10.021, 15.48], [4.827, 7.012, 12.839], [5.487, 10.246, 14.588], [3.089, 0.225, 9.653], [0.185, 4.795, 15.434], [3.104, 6.087, 14.213], [0.39, 6.005, 13.838], [4.477, 1.607, 12.801], [2.006, 8.533, 14.947]]}, "notes_on_the_results": {"known_limit": "Where our DFT code holds a lanthanide's 4f shell in the core, it uses pslibrary's PAW files with an added f projector. That projector was set by agreement with VASP, so a repeat in VASP isn't wholly independent. "}, "run_times": ["melt and quench of 2 cells with the learned potential PET-MAD, 64 runs (158 atoms): 2,025 to 6,160 s each on 4 vCPUs (AMD EPYC, Intel Xeon).", "r²SCAN relaxation in our DFT code, 128 runs (158 atoms): 114 to 981 s each on 16 vCPUs (AMD EPYC, Intel Xeon).", "HSE06 single point in our DFT code, 4 runs (158 atoms): 711 to 928 s each on 16 vCPUs (Intel Xeon)."]}